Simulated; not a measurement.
{"formula": "TlFeCrS3", "space_group": "P2_1/m", "property": "magnetic ground state among collinear orders", "method": {"name": "r²SCAN", "program": "dft", "known_error": "On metals of V to Ni other than oxides and halides in our tests, it told rightly whether a magnet has a net moment or is an antiferromagnet in 82 of 96, made strong magnets' net moments 14% too large on average, and gave moments to 13 of 22 that have no magnetic order. Its competing phases and elements may have used any of our builds. Put on one zero, their energies agreed within 0.13 meV per atom in nine of ten, but about one magnetic run in fifty ended in another state."}, "notes": ["The moments are spins alone, and a site's is that within a sphere whose radius is about 0.4 of its atom's shortest bond.", "A label such as S1 counts that element's sites, in the structure's order.", "The values with spin–orbit coupling rest on a further run, with no atom moved and the spins started along c. All the others leave it out.", "r²SCAN can give a metal moments that are too large, or that the real one lacks, and can choose the wrong order."], "caution": "Some of these results are doubtful; see the notes after them.", "structure": {"cell": {"a": 8.23, "b": 3.611, "c": 9.634, "beta": 118.26}, "sites": [["Tl", "2e", -0.0065, 0.25, 0.2556], ["Fe", "2e", 0.478, 0.25, 0.8985], ["Cr", "2e", 0.5255, 0.25, 0.3522], ["S", "2e", 0.2671, 0.25, 0.6408], ["S", "2e", 0.3258, 0.25, 0.0606], ["S", "2e", 0.6594, 0.25, 0.6308]], "relaxed_in": "r²SCAN", "starting_structure": "a calculated one from the Open Quantum Materials Database"}, "values": {"magnetic_order": "ferrimagnetic", "kind_of_order_is_decided_in_this_method": false, "net_moment_μB_per_formula_unit": 1.0, "magnetisation_T": 0.092, "site_moments_μB": {"Fe": 3.19, "Cr": -2.68, "S1": 0.11, "S2": 0.18, "S3": 0.13}, "spin_polarisation_at_fermi_level_percent": -100, "whole_band_gap_of_the_insulating_spin_eV": 1.4, "with_spin_orbit": {"sizes_of_spin_moments_μB": {"Fe": 3.19, "Cr": 2.67, "S": 0.14}, "net_spin_moment_μB_per_formula_unit": 1.0}, "without_it_on_the_same_k_points": {"sizes_of_spin_moments_μB": {"Fe": 3.19, "Cr": 2.68, "S": 0.14}, "net_spin_moment_μB_per_formula_unit": 1.0}, "list_of_orders": [{"order": "the ground state's order (spins opposed in none of the Fe–Fe pairs at 2.56 Å, all of the Cr–Fe pairs at 3.01 Å, none of the Cr–Cr pairs at 3.56 Å and all of the Cr–Fe pairs at 7.08 Å)", "energy_meV_per_magnetic_atom": -156}, {"order": "spins opposed in none of the Fe–Fe pairs at 2.56 Å, all of the Cr–Fe pairs at 3.01 Å, none of the Cr–Cr pairs at 3.56 Å and none of the Cr–Fe pairs at 7.08 Å", "energy_meV_per_magnetic_atom": -156}, {"order": "spins opposed in none of the Fe–Fe pairs at 2.56 Å, all of the Cr–Fe pairs at 3.01 Å, all of the Cr–Cr pairs at 3.56 Å and none of the Cr–Fe pairs at 7.08 Å", "energy_meV_per_magnetic_atom": -142}, {"order": "spins opposed in all of the Fe–Fe pairs at 2.56 Å, all of the Cr–Fe pairs at 3.01 Å, all of the Cr–Cr pairs at 3.56 Å and none of the Cr–Fe pairs at 7.08 Å", "energy_meV_per_magnetic_atom": -34}, {"order": "parallel spins", "energy_meV_per_magnetic_atom": 0}]}, "ground_state": {"method": "r²SCAN", "program": "dft", "energy_above_hull_meV_per_atom": 23}, "notes_on_the_results": {"notes": ["By their coarse meshes of k-points, the list's energies can be several meV off.", "The polarisation is averaged over about 0.1 eV, and is negative since it favours the minority spin.", "The magnetic order is undecided, since the lowest states are too close to rank with confidence. One of them has opposed spins and no net moment, and the values are for another. Spins are parallel out to 2.56 Å, and opposed in all of the Cr–Fe pairs at 3.01 Å and in none of the Cr–Cr pairs at 3.56 Å.", "This is the lowest state found from 35 collinear starts. The list's distances and energies, per Fe or Cr atom, are from rougher runs with fewer k-points, on one structure close to the final one. With the two compared states relaxed and with the full k-points, this state lies 113 meV per Fe or Cr atom below parallel spins. The list leaves out further states, from −54 up.", "It is a half-metal, with its gap in the majority spin.", "The ground state's bands, in r²SCAN, touch or overlap only slightly, and that functional can close a real gap."]}}